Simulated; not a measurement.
{"formula": "Cd2GeSiAs4", "space_group": "I-4", "property": "point defect", "of": {"defect": "interstitial H"}, "method": {"name": "r²SCAN+rVV10 supercell at one k-point, searched from several starting structures in PBEsol, corrected for its size, and set against HSE06's band edges", "program": "VASP 6.6.1, with our DFT code for the band edges and the permittivity, and pydefect 0.10.1 for the correction", "known_error": "Hydrogen's levels were 0.07 eV from measured ones on average in eight semiconductors; formation energies were 0.5 eV off for Schottky and Frenkel pairs, nearly all in halides, and a like calculation of neutral oxygen vacancies was 0.8 eV off."}, "notes": ["Charges from +1 to −1 were calculated, in a supercell of 48 atoms whose images lie 10.9 Å apart. There, at one mean-value k-point, away from Γ, VASP relaxed ten defect structures with PBEsol, and then, with r²SCAN+rVV10, the best at each charge that the defect held. A relaxation stops, often at its first step in the second functional, once it is predicted to gain under 4 meV more in the first or 8 meV in the second, and that gain is counted. One that runs out of steps may have up to 50 meV left. The size correction (after Kumagai and Oba) uses a static permittivity of 14.9 to 15.0 by axis.", "H₂ is taken as no richer than at 1000 K and 1 bar, and all else is at 0 K.", "Only its likeliest places were calculated, so a lower one may have been missed. Only the nearest neighbours are listed, so longer bonds may be left out."], "caution": "The crystal's structure or ground state is in some doubt; see the notes after the results.", "values": {"host_band_gap_eV": 1.01, "stable_charges": [1, -1], "transition_levels": [{"charges": "+1/-1", "above_valence_band_eV": 0.7, "below_conduction_band_eV": 0.31}], "formation_energy_with_fermi_level_at_valence_band_top_eV": {"+1": 1.02, "-1": 2.43}, "formation_energy_with_fermi_level_in_mid_gap_eV": 1.53, "growth_for_these_energies": {"favours_the_defect": "most", "chemical_potentials_from_elements_at_0_K_eV": {"H": -0.71}, "in_equilibrium_with": ["H₂ gas at 1000 K and 1 bar"]}}, "structure": {"cell": {"a": 5.927, "c": 11.061}, "sites": [["Cd", "2a", 0, 0, 0], ["Cd", "2c", 0, 0.5, 0.25], ["Ge", "2b", 0, 0, 0.5], ["Si", "2d", 0, 0.5, 0.75], ["As", "8g", 0.2158, 0.2557, 0.6278]], "relaxed_in": "r²SCAN+rVV10", "starting_structure": "a calculated one from the Open Quantum Materials Database"}, "ground_state": {"method": "r²SCAN+rVV10", "program": "our DFT code", "energy_above_hull_meV_per_atom": 0, "magnetic_order": "none"}, "notes_on_the_results": {"notes": ["Aligned by the mean electrostatic potential, HSE06's valence-band top lies 0.16 eV below r²SCAN+rVV10's, and its conduction-band bottom 0.20 eV above r²SCAN+rVV10's, whose gap is 0.65 eV with the supercell's settings. Unless it is said below, a deep level stays put while those edges move, so its depth changes by that edge's shift.", "The level (+1/−1) takes more than one electron at once (negative U), and there the charge 0 lies 0.30 eV higher by a hydrogen-like estimate.", "At a charge of +1, it has 1 As at 1.53 Å. At a charge of −1, it has 1 Si at 1.51 Å, and one Si atom has moved 0.7 Å towards it.", "The remaining notes are on the crystal's structure and ground state.", "At its size, the gap in r²SCAN+rVV10 is typically 20 to 40% too narrow, by our tests, and can be under half the real one."]}, "run_times": {"this_property": ["Our DFT code, r²SCAN single point, 2 runs (8 atoms): 8 s (4×4×4 k-mesh) and 16 s (200 k-points) on 4 vCPUs (AMD EPYC).", "Our DFT code, r²SCAN single point with band energies, 3 runs (8 atoms): from 13 s (128 k-points, bands at 3 k-points) to 30 s (128 k-points, bands at 97 k-points) on 4 vCPUs (AMD EPYC), summing to 56 s.", "Our DFT code, HSE06 single point with band energies (8 atoms, 75 k-points, bands at 2 k-points): 71 s on 16 vCPUs (AMD EPYC).", "Our DFT code, r²SCAN DFPT Γ-point phonons, permittivity and Born charges with their ground state (8 atoms, 200 k-points, further k-points of its own for the field's response): 2.4 min on 16 vCPUs (AMD EPYC).", "pydefect, finite-size charge corrections, 10 runs: 2 to 4 s each on 4 vCPUs (AMD EPYC), summing to 30 s.", "Its runs, timed or not, include those on the perfect crystal, and any on an element, but not those behind its hull of competing phases."]}}